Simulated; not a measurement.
{"formula": "MgCu2Al5", "space_group": "Immm", "property": "orbital make-up of the electronic states", "method": {"name": "r²SCAN, with Löwdin's projections of the states", "program": "our DFT code", "known_error": "In our tests on 61 crystals, our DFT code and VASP agreed within 0.05 eV on a centre and 1 point on a share nine times in ten, but another choice of orbitals often changes a share by 10 to 60% of itself, and typically moves a centre by 0.1 eV, or by 0.3 for an early metal's d and 0.7 for a metal's p."}, "notes": ["Our DFT code projects the states on free atoms' orbitals, made orthogonal by Löwdin's method, and our own script averages over energy, so counts and shares are approximate.", "A shell's centre is the mean energy of the middle 80% of its filled states, over all its element's atoms, and its marks are the means around their 10% and 90% points. Its count includes its share of the bonds, so a formally empty shell has one too.", "Energies are from the Fermi level, and states are counted down to −12 eV, or −17 for Al 3p. A shell may have gaps between its marks, so its centre is a mean and needn't be a level. Weight in a distant band can pull a mark far out, and the centre too.", "Densities of states are of both spins, and are converged to about 5%, except beside narrow peaks and in dips. Those at the Fermi level are averaged over about 0.1 eV, so beside a steep edge they take in its tail."], "caution": "Some of these results are doubtful; see the notes after them.", "values": {"filled_shells": {"Cu 3d": {"electrons_per_atom": 9.7, "centre_eV": -4.06, "lower_mark_eV": -4.9, "upper_mark_eV": -3.1}, "Al 3p": {"electrons_per_atom": 2.4, "centre_eV": -4.29, "lower_mark_eV": -8.5, "upper_mark_eV": -0.9}}, "states_at_the_fermi_level_per_eV_per_atom": 0.25, "mean_states_per_eV_per_atom_in_ranges_from_the_fermi_level": {"−1.5 to 0 eV": 0.31, "−0.3 to 0 eV": 0.29, "0 to 0.3 eV": 0.24, "0 to 1.5 eV": 0.32}, "shares_at_the_fermi_level_percent": {"Al 3p": 50, "Cu 3d": 7, "the rest": 43}, "states_at_the_fermi_level_per_eV_per_atom_of_its_element": {"Cu 3d": 0.068, "Al 3p": 0.2}}, "structure": {"cell": {"a": 3.037, "b": 8.024, "c": 10.118}, "sites": [["Mg", "2a", 0, 0, 0], ["Cu", "4j", 0.5, 0, 0.2445], ["Al", "2d", 0.5, 0, 0.5], ["Al", "8l", 0, 0.2181, 0.3609]], "relaxed_in": "r²SCAN", "starting_structure": "a calculated one from the Alexandria database"}, "ground_state": {"method": "r²SCAN", "program": "our DFT code", "energy_above_hull_meV_per_atom": 85, "magnetic_order": "none"}, "notes_on_the_results": {"notes": ["Within 1.5 eV of the Fermi level the density of states, per eV and atom and averaged over about 0.1 eV, is highest (0.39) at the upper end of that range. Within 1.5 eV of the Fermi level it is lowest (0.24) at +0.15 eV.", "The rest of the states lies in shells that aren't named, such as most elements' outer s, or in no orbital, as between the atoms. At the Fermi level it is so large that the named shells are a poor description. Most metals' empty p shells aren't projected on, so their neighbours' counts and shares take in part of that weight.", "The remaining notes are on the crystal's structure and ground state.", "Started from a learned potential's guess instead, DFT relaxes the crystal into another form, with space group Immm and 16.30 Å³ per atom, which is 20 meV per atom lower, and which the energy above the hull doesn't count."]}, "run_times": {"this_property": ["Our DFT code, r²SCAN single point with density of states (8 atoms, 12×12×12 k-mesh, 23×23×23 k-mesh for the density of states): 47 s on 16 vCPUs (AMD EPYC)."]}}